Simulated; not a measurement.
{"formula": "MgZnSeS", "space_group": "R3m", "property": "point defect", "of": {"defect": "N on Se's site"}, "method": {"name": "r²SCAN supercell at one k-point, searched from several starting structures in PBEsol, corrected for its size, and set against HSE06's band edges", "program": "VASP 6.6.1, with our DFT code for the band edges and the permittivity, and pydefect 0.10.1 for the correction", "known_error": "Twenty-four acceptors' levels were 0.26 eV from measured ones on average, and mostly too deep, and localised holes were up to 0.8 eV too deep; formation energies were 0.5 eV off for Schottky and Frenkel pairs, nearly all in halides, and a like calculation of neutral oxygen vacancies was 0.8 eV off."}, "notes": ["Charges from +3 to −1 were calculated, in a supercell of 48 atoms whose images lie 10.6 Å apart. There, at one mean-value k-point, away from Γ, VASP relaxed 17 defect structures with PBEsol, and then, with r²SCAN, the best at each charge that the defect held. A relaxation stops, often at its first step in the second functional, once it is predicted to gain under 4 meV more in the first or 8 meV in the second, and that gain is counted. One that runs out of steps may have up to 50 meV left. The size correction (after Kumagai and Oba) uses a static permittivity of 7.6 to 7.9 by axis.", "N₂ is taken as no richer than at 1000 K and 1 bar, and all else is at 0 K.", "The remaining notes are on the crystal's structure and ground state.", "The gap in r²SCAN is typically 20 to 30% too narrow, by our tests."], "caution": "Some of these results are doubtful; see the notes after them.", "values": {"host_band_gap_eV": 3.02, "stable_charges": [0, -1], "further_charges_may_be_stable": true, "transition_levels": [{"charges": "0/-1", "above_valence_band_eV": 0.4, "below_conduction_band_eV": 2.62}], "formation_energy_with_fermi_level_at_valence_band_top_eV": {"+1": 3.99, "0": 3.02, "-1": 3.42}, "formation_energy_with_fermi_level_in_mid_gap_eV": 1.91, "growth_for_these_energies": {"favours_the_defect": "most", "chemical_potentials_from_elements_at_0_K_eV": {"N": -1.03, "Se": -1.7}, "in_equilibrium_with": ["the phases into which the crystal would decompose, in its place", "N₂ gas at 1000 K and 1 bar", "elemental Zn", "solid ZnSe from the Materials Project"]}, "unpaired_electrons": {"0": 1, "-1": 0}}, "structure": {"cell": {"a": 4.011, "c": 19.619}, "sites": [["Mg", "3a", 0, 0, 0], ["Zn", "3a", 0, 0, 0.4923], ["Se", "3a", 0, 0, 0.8683], ["S", "3a", 0, 0, 0.3731]], "relaxed_in": "r²SCAN", "starting_structure": "a calculated one from the Alexandria database"}, "ground_state": {"method": "r²SCAN", "program": "our DFT code", "energy_above_hull_meV_per_atom": 26, "magnetic_order": "none"}, "notes_on_the_results": {"notes": ["Aligned by the mean electrostatic potential, HSE06's valence-band top lies 0.36 eV below r²SCAN's, and its conduction-band bottom 0.13 eV above r²SCAN's, whose gap is 2.53 eV with the supercell's settings. Unless it is said below, a deep level stays put while those edges move, so its depth changes by that edge's shift.", "At the level (0/−1) the hole is localised on a single N (one with 1 Mg and 3 Zn neighbours), though it is at the point of spreading. Its energy is taken from the orbital that it empties, in the distorted cell with that orbital filled, since r²SCAN would spread it out, and moves with the valence-band top from r²SCAN to HSE06. In our tests holes that spread this far over their neighbours came out 0.2 to 0.3 eV too deep in a cell of the usual size. It isn't known whether the defect can turn positive, since no starting structure put a second hole into the first one's distortion.", "At a charge of −1, it has 3 Zn at 1.97 Å and 1 Mg at 2.05 Å, where Se had 3 Zn at 2.46 Å and 1 Mg at 2.58 Å. At a charge of 0 the defect has the localised hole. 41% of its orbital is on one N, with 7% on one Zn nearby. The N's 3 bonds to Zn, of 1.97 Å, lengthen by 0.03 Å, and its bond to Mg, of 2.05 Å, lengthens by 0.23 Å.", "These energies put the crystal 26 meV per atom above its competing phases of other formulas, which is within the functional's error, so it is taken as level with them, which narrows the chemical potentials' range or fixes them.", "The following capture's numbers are only for information, and aren't settled, since the carrier is loosely trapped, and in GaN such a one's emission came out 0.8 eV too low. At a charge of 0 the defect can capture an electron from the conduction-band bottom, which frees 2.62 eV. The atoms then move, by 1.7 amu^½ Å in mass-weighted distance, and give 0.42 eV to phonons, so the emission peaks at 2.20 eV. Of that relaxation, 0.14 eV is the correction for the cell's size, mostly for the ions' polarisation beyond it. The motion and its forces are only those within the cell. By the forces that set off that motion, the phonons' mean energy is 39 meV, and so the Huang–Rhys factor is 11. That makes the band 0.30 eV wide at half its height in the cold, and 0.38 eV at 300 K. The two states' parabolas cross 2.9 eV up, which is the classical barrier to capture without light. Any error in HSE06's gap passes into these energies.", "Only the nearest neighbours are listed, so longer bonds may be left out. HSE06 often makes so wide a gap too narrow, by a few tenths of an eV or, in the widest, by over 2 eV, so levels may lie further from one edge or both than is given, and one just inside the true gap may be missed. The edges' error also passes into the formation energies of charged states, and of those with a shallow or localised carrier."]}, "run_times": {"this_property": ["Our DFT code, r²SCAN single point (4 atoms, 108 k-points): 4 s on 4 vCPUs (AMD EPYC).", "Our DFT code, HSE06 single point (4 atoms, 108 k-points): 11 s on 16 vCPUs (AMD EPYC).", "Our DFT code, r²SCAN single point with band energies (4 atoms, 196 k-points, bands at 4 k-points): 5 s on 4 vCPUs (AMD EPYC).", "Our DFT code, r²SCAN DFPT Γ-point phonons, permittivity and Born charges with their ground state (4 atoms, 196 k-points, further k-points of its own for the field's response): 27 s on 4 vCPUs (AMD EPYC).", "pydefect, finite-size charge corrections, 24 runs: 1 to 4 s each on 4 vCPUs (AMD EPYC), summing to 57 s.", "Its runs, timed or not, include those on the perfect crystal, and any on an element, but not those behind its hull of competing phases."]}}